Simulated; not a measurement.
{"formula": "ScTi2Ir2", "space_group": "Cmcm", "property": "Bader charges", "method": {"name": "r²SCAN, with Bader's analysis of the density", "program": "our DFT code", "known_error": "In our tests on over 100 crystals, our DFT code's and VASP's mean charges of an element differed by 0.01 e in the median, and by about 0.3 e at most, in perchlorates, where our DFT code's match a calculation with all the electrons."}, "notes": ["Sites are numbered by element in the order of the structure's list, and are given only where an element's atoms differ by 0.05 e or more.", "A Bader charge is not an oxidation state: in a salt it's usually smaller, and in an alloy it also counts how the atoms share the space.", "Our own script averages the atoms' charges, and gives any maximum of the density on a bond between two like atoms of a non-metal or metalloid to those atoms.", "Electrons between the atoms, as in an electride, count as an atom's unless the density has a maximum there.", "The values leave out spin–orbit coupling.", "The remaining notes are on the crystal's structure and ground state.", "r²SCAN can give a metal moments that are too large, or that the real one lacks, and can choose the wrong order."], "caution": "The crystal's structure or ground state is in some doubt; see the notes after the results.", "structure": {"cell": {"a": 3.223, "b": 22.485, "c": 4.418}, "sites": [["Sc", "4c", 0, 0.1461, 0.25], ["Ti", "4c", 0, 0.7581, 0.25], ["Ti", "4c", 0, 0.9518, 0.25], ["Ir", "4c", 0, 0.3557, 0.25], ["Ir", "4c", 0, 0.5445, 0.25]], "relaxed_in": "r²SCAN", "starting_structure": "a calculated one from the Alexandria database"}, "values": {"mean_charges_e": {"Sc": 1.52, "Ti": 1.06, "Ir": -1.82}, "charges_of_unlike_sites_e": {"Ti1": 0.53, "Ti2": 1.58, "Ir1": -2.06, "Ir2": -1.58}, "mean_basin_volumes_Å3": {"Sc": 9.9, "Ti": 11.7, "Ir": 23.4}}, "ground_state": {"method": "r²SCAN", "program": "our DFT code", "energy_above_hull_meV_per_atom": 95, "magnetic_order": "ferromagnetic", "kind_of_order_is_decided_in_this_method": false}, "notes_on_the_results": {"notes": ["The remaining notes are on the crystal's structure and ground state.", "The magnetic order is undecided, since the lowest states are too close to rank with confidence."]}, "run_times": {"this_property": ["Our DFT code, r²SCAN single point with Bader charges (10 atoms, 800 k-points, spin-polarised): 31 s on 16 vCPUs (AMD EPYC)."]}}